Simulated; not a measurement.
{"formula": "Sc2V4Si3C3", "space_group": "C2/c", "property": "electric field gradients and quadrupole couplings", "method": {"name": "r²SCAN", "program": "dft", "known_error": "In our tests on 74 crystals, 83 quadrupole couplings of various elements lay typically 10% from the measured ones, and within 25% four times in five, though small ones can be far off."}, "notes": ["The gradients are for atoms at rest. Vzz is the tensor's principal value of largest size. A coupling is the size of eQVzz/h, for the isotope's tabulated quadrupole moment Q (Stone, IAEA, INDC(NDS)-0833, 2021). A site's number counts its element's sites in the structure's order."], "structure": {"cell": {"a": 8.998, "b": 5.182, "c": 13.071, "beta": 104.02}, "sites": [["Sc", "8f", 0.0395, 0.0802, 0.8856], ["V", "8f", 0.112, 0.4061, 0.0813], ["V", "8f", 0.2263, 0.422, 0.4186], ["Si", "4e", 0, 0.4303, 0.25], ["Si", "8f", 0.2418, 0.1544, 0.2516], ["C", "4c", 0.25, 0.25, 0], ["C", "8f", 0.0864, 0.2592, 0.4999]], "relaxed_in": "r²SCAN", "starting_structure": "a calculated one from the Open Quantum Materials Database"}, "values": {"sites": {"Sc": {"Vzz_1e21_V_per_m2": -0.8, "asymmetry": 0.44, "isotope": "45Sc", "quadrupole_coupling_size_MHz": 4.26, "highest_NQR_line_MHz": 0.895}, "V1": {"Vzz_1e21_V_per_m2": -1.38, "asymmetry": 0.46, "Vzz_axis": "towards a neighbouring C", "isotope": "51V", "quadrupole_coupling_size_MHz": 1.73, "highest_NQR_line_MHz": 0.363}, "V2": {"Vzz_1e21_V_per_m2": -1.31, "asymmetry": 0.33, "Vzz_axis": "towards a neighbouring C", "isotope": "51V", "quadrupole_coupling_size_MHz": 1.65, "highest_NQR_line_MHz": 0.349}, "Si1": {"Vzz_1e21_V_per_m2": -5.81, "asymmetry": 0.01}, "Si2": {"Vzz_1e21_V_per_m2": -6.0, "asymmetry": 0.07}, "C1": {"Vzz_1e21_V_per_m2": 1.13, "asymmetry": 0.48}, "C2": {"Vzz_1e21_V_per_m2": -0.65, "asymmetry": 0.79}}}, "ground_state": {"method": "r²SCAN", "program": "dft", "energy_above_hull_meV_per_atom": 30, "magnetic_order": "none"}, "notes_on_the_results": {"notes": ["By Löwdin's projections, V1's d orbitals hold 3.93 electrons, and dxy + dx²−y² − (dxz + dyz)/2 − dz² is −0.08, with z along the axis of Vzz; V2's d orbitals hold 3.93 electrons, and dxy + dx²−y² − (dxz + dyz)/2 − dz² is −0.08, with z along the axis of Vzz. These counts move charge from anions to cations, so they compare only between sites with like neighbours, and to about 0.03 electron. A positive imbalance makes Vzz more positive, but uneven p orbitals, which aren't counted, often outweigh it.", "At Sc, Si1, Si2, C1 and C2, a coarser mesh of k-points may change the gradient by up to a quarter, or by 0.04 × 10²¹ V/m² where it is small."]}, "run_times": {"this_property": ["r²SCAN single point with electric field gradients, 2 runs (24 atoms): 14 s (300 k-points) and 74 s (720 k-points) on 16 vCPUs.", "r²SCAN single point (24 atoms, 300 k-points): 19 s on 16 vCPUs (AMD EPYC).", "Together these used 29 vCPU-minutes."]}}